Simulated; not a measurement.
{"material": "Pb(111) on Ti-ended Ti₅Si₃(0001) (Mn₅Si₃ structure)", "family": "metal films on silicides and a germanide", "design": {"metal": "Pb(111)", "substrate": "Ti5Si3(0001):Ti"}, "interface": "Pb(111) on Ti-ended Ti₅Si₃(0001) (Mn₅Si₃ structure)", "metal_structure": "fcc", "model": "A clean film on a clean face, at 0 K. It is strained to a common cell with at least six of its atoms to a layer, and never to a smaller one or a multiple of that, even where the two lattices match, so it usually meets the face at many different sites. The work of adhesion is the work to part them, or twice the metal's surface energy if that is less. The contact angle follows from it by the Young–Dupré equation.", "method": "r²SCAN+rVV10 with PAW at 450 eV, in the DFT code. The learned potential PET-MAD searched for the face's reconstruction and the film's placing, and DFT relaxed the lowest that it found, with the ceramic's lower half held and the film's outer layers rigid. There is no dipole correction. Each material's crystal and surface energy, and an insulator's band edges, were calculated once beforehand, and aren't among this design's timed runs.", "check_against_measurements": {"summary": "No measurement of wetting was found for these crystals, so the values are unchecked. On insulating oxides and halides, the same method's changes were 0.73 J/m² off, against 0.84 for predicting none.", "properties": {}}, "warnings": ["This face's ending names its highest atoms, or an ionic crystal's highest cation, which needn't make up its whole outer plane."], "caution": "Some of these results are doubtful; see the notes after them.", "work_of_adhesion_J_per_m2": 0.93, "work_to_part_J_per_m2": 1.92, "work_to_part_before_sides_relax_J_per_m2": 2.41, "work_to_part_by_PET_MAD_J_per_m2": 1.62, "given_back_as_sides_relax_J_per_m2": {"film": 0.33, "ceramic": 0.16}, "contact_angle_degrees": 0, "metal_surface_energy_J_per_m2": 0.47, "ceramic_surface_energy_mean_of_both_faces_J_per_m2": 2.35, "first_layer_above_highest_ceramic_atom_angstrom": 1.55, "first_layer_to_nearest_ceramic_atom": {"Pb–Ti": {"least_angstrom": 2.82, "mean_angstrom": 2.94, "film_atoms": 13, "film_atoms_near_the_least": 13, "near_means_within_angstrom": 0.35}, "Pb–Si": {"least_angstrom": 2.89, "mean_angstrom": 3.34, "film_atoms": 13, "film_atoms_near_the_least": 5, "near_means_within_angstrom": 0.35}}, "in_the_top_angstrom_of_a_cell_of_the_bare_face": "2 Ti", "area_angstrom2": 143.5, "film_principal_strains": [0.0192, 0.0192], "angle_as_laid_between_film_shortest_in_plane_bond_and_face_shortest_repeat_degrees": 16.1, "k_mesh": [3, 3, 1], "crystals": ["Ti₅Si₃ is indexed in P63/mcm, with a = 7.432 Å, c = 5.100 Å, as DFT relaxed it. It started from the Crystallography Open Database's entry 1541130, which PET-MAD relaxed first."], "structure_relaxed_by_PET_MAD": {"cell_angstrom": [[0.0, -12.872, 0.0], [11.148, -6.436, 0.0], [0.0, 0.0, 30.538]], "elements": ["Ti", "Ti", "Ti", "Ti", "Ti", "Ti", "Ti", "Ti", "Ti", "Si", "Si", "Si", "Si", "Si", "Si", "Si", "Si", "Si", "Ti", "Ti", "Ti", "Ti", "Ti", "Ti", "Ti", "Ti", "Ti", "Ti", "Ti", "Ti", "Ti", "Ti", "Ti", "Si", "Si", "Si", "Si", "Si", "Si", "Si", "Si", "Si", "Ti", "Ti", "Ti", "Ti", "Ti", "Ti", "Ti", "Ti", "Ti", "Ti", "Ti", "Ti", "Ti", "Ti", "Ti", "Si", "Si", "Si", "Si", "Si", "Si", "Si", "Si", "Si", "Ti", "Ti", "Ti", "Ti", "Ti", "Ti", "Ti", "Ti", "Ti", "Ti", "Ti", "Ti", "Ti", "Ti", "Ti", "Si", "Si", "Si", "Si", "Si", "Si", "Si", "Si", "Si", "Ti", "Ti", "Ti", "Ti", "Ti", "Ti", "Pb", "Pb", "Pb", "Pb", "Pb", "Pb", "Pb", "Pb", "Pb", "Pb", "Pb", "Pb", "Pb", "Pb", "Pb", "Pb", "Pb", "Pb", "Pb", "Pb", "Pb", "Pb", "Pb", "Pb", "Pb", "Pb", "Pb", "Pb", "Pb", "Pb", "Pb", "Pb", "Pb", "Pb", "Pb", "Pb", "Pb", "Pb", "Pb", "Pb", "Pb", "Pb", "Pb", "Pb", "Pb", "Pb", "Pb", "Pb", "Pb", "Pb", "Pb", "Pb"], "positions_angstrom": [[1.872, -12.871, 5.673], [9.304, -12.871, 5.673], [5.588, -6.435, 5.673], [2.779, -8.059, 5.672], [10.211, -8.059, 5.672], [6.495, -14.495, 5.672], [6.495, -11.248, 5.672], [2.78, -4.812, 5.672], [10.211, -17.684, 5.672], [4.559, -12.871, 5.5], [0.844, -6.435, 5.5], [8.275, -6.435, 5.5], [1.438, -10.383, 5.5], [8.869, -10.383, 5.5], [5.153, -3.947, 5.5], [5.153, -8.924, 5.503], [1.437, -2.487, 5.503], [8.869, -15.36, 5.503], [3.716, -10.727, 6.614], [0.0, -4.291, 6.614], [7.432, -17.163, 6.614], [0.002, -8.58, 6.614], [7.434, -8.58, 6.614], [3.718, -15.016, 6.614], [5.597, -12.871, 8.087], [1.881, -6.435, 8.087], [9.313, -6.435, 8.087], [0.918, -11.282, 8.088], [8.35, -11.282, 8.088], [4.634, -4.845, 8.088], [4.635, -8.026, 8.089], [0.919, -1.59, 8.089], [8.351, -14.462, 8.089], [2.946, -12.872, 8.052], [10.378, -12.872, 8.052], [6.662, -6.436, 8.052], [2.244, -8.986, 8.053], [9.676, -8.986, 8.053], [5.96, -15.422, 8.053], [5.96, -10.321, 8.052], [2.244, -3.885, 8.052], [9.676, -16.757, 8.052], [-0.0, -8.581, 9.327], [7.432, -8.581, 9.327], [3.716, -2.145, 9.327], [3.716, -10.727, 9.327], [-0.0, -4.291, 9.327], [7.432, -4.291, 9.327], [1.854, -12.874, 10.612], [9.298, -12.867, 10.624], [5.569, -6.437, 10.634], [2.79, -8.042, 10.65], [10.226, -8.036, 10.577], [6.503, -14.486, 10.615], [6.509, -11.263, 10.657], [2.795, -4.837, 10.631], [10.217, -17.697, 10.577], [4.514, -12.867, 10.64], [0.805, -6.435, 10.631], [8.209, -6.435, 10.575], [1.464, -10.332, 10.65], [8.898, -10.333, 10.652], [5.178, -3.912, 10.626], [5.173, -8.962, 10.641], [1.469, -2.542, 10.64], [8.899, -15.404, 10.58], [3.741, -10.72, 11.968], [11.151, -10.755, 11.972], [7.428, -4.272, 11.938], [-0.02, -8.538, 11.964], [7.414, -8.582, 11.961], [3.75, -15.022, 11.942], [5.595, -12.867, 13.136], [1.854, -6.439, 13.158], [9.33, -6.42, 12.923], [0.886, -11.334, 13.111], [8.361, -11.241, 13.144], [4.649, -4.845, 13.121], [4.628, -8.01, 13.156], [0.917, -1.573, 13.105], [8.366, -14.472, 12.957], [2.929, -12.886, 13.139], [10.378, -12.855, 13.314], [6.694, -6.415, 13.157], [2.202, -9.016, 13.16], [9.694, -8.963, 13.072], [5.982, -15.429, 13.259], [5.96, -10.302, 13.319], [2.252, -3.874, 13.128], [9.686, -16.767, 13.087], [11.004, -15.19, 14.625], [7.616, -8.462, 14.588], [3.665, -2.117, 14.54], [3.579, -10.824, 14.576], [0.056, -4.021, 14.6], [7.646, -4.268, 14.586], [14.045, -24.132, 15.872], [16.794, -28.984, 16.384], [15.794, -19.316, 16.41], [20.031, -29.711, 16.386], [16.899, -22.416, 16.59], [19.028, -19.88, 15.586], [11.2, -25.706, 16.416], [17.063, -25.689, 15.948], [20.584, -22.968, 16.843], [13.903, -14.569, 15.892], [21.227, -26.287, 15.647], [12.444, -17.508, 16.375], [12.733, -21.18, 16.493], [12.703, -25.328, 19.288], [13.434, -15.906, 19.303], [14.375, -19.456, 19.356], [16.915, -16.854, 19.479], [15.215, -22.907, 19.351], [17.816, -20.293, 19.091], [20.294, -30.772, 19.331], [16.043, -26.378, 19.074], [18.639, -23.984, 19.358], [21.244, -21.257, 19.391], [19.53, -27.301, 18.864], [10.936, -18.522, 19.182], [11.686, -21.958, 19.336], [10.649, -12.99, 22.177], [11.506, -16.456, 22.177], [12.364, -19.921, 22.177], [14.936, -17.446, 22.177], [13.221, -23.387, 22.177], [15.794, -20.911, 22.177], [18.366, -18.436, 22.177], [14.079, -26.852, 22.177], [16.651, -24.377, 22.177], [19.224, -21.902, 22.177], [17.509, -27.842, 22.177], [20.082, -25.367, 22.177], [20.939, -28.833, 22.177], [14.651, -24.872, 25.038], [15.508, -28.338, 25.038], [16.366, -18.931, 25.038], [18.938, -29.328, 25.038], [17.223, -22.397, 25.038], [19.796, -19.921, 25.038], [11.22, -23.882, 25.038], [18.081, -25.862, 25.038], [20.653, -23.387, 25.038], [12.078, -14.475, 25.038], [21.511, -26.852, 25.038], [12.936, -17.941, 25.038], [13.793, -21.406, 25.038]]}, "structure_relaxed_by_DFT": {"cell_angstrom": [[0.0, -12.872, 0.0], [11.148, -6.436, 0.0], [0.0, 0.0, 30.538]], "elements": ["Ti", "Ti", "Ti", "Ti", "Ti", "Ti", "Ti", "Ti", "Ti", "Si", "Si", "Si", "Si", "Si", "Si", "Si", "Si", "Si", "Ti", "Ti", "Ti", "Ti", "Ti", "Ti", "Ti", "Ti", "Ti", "Ti", "Ti", "Ti", "Ti", "Ti", "Ti", "Si", "Si", "Si", "Si", "Si", "Si", "Si", "Si", "Si", "Ti", "Ti", "Ti", "Ti", "Ti", "Ti", "Ti", "Ti", "Ti", "Ti", "Ti", "Ti", "Ti", "Ti", "Ti", "Si", "Si", "Si", "Si", "Si", "Si", "Si", "Si", "Si", "Ti", "Ti", "Ti", "Ti", "Ti", "Ti", "Ti", "Ti", "Ti", "Ti", "Ti", "Ti", "Ti", "Ti", "Ti", "Si", "Si", "Si", "Si", "Si", "Si", "Si", "Si", "Si", "Ti", "Ti", "Ti", "Ti", "Ti", "Ti", "Pb", "Pb", "Pb", "Pb", "Pb", "Pb", "Pb", "Pb", "Pb", "Pb", "Pb", "Pb", "Pb", "Pb", "Pb", "Pb", "Pb", "Pb", "Pb", "Pb", "Pb", "Pb", "Pb", "Pb", "Pb", "Pb", "Pb", "Pb", "Pb", "Pb", "Pb", "Pb", "Pb", "Pb", "Pb", "Pb", "Pb", "Pb", "Pb", "Pb", "Pb", "Pb", "Pb", "Pb", "Pb", "Pb", "Pb", "Pb", "Pb", "Pb", "Pb", "Pb"], "positions_angstrom": [[1.872, -12.871, 5.673], [9.304, -12.871, 5.673], [5.588, -6.435, 5.673], [2.779, -8.059, 5.672], [10.211, -8.059, 5.672], [6.495, -14.495, 5.672], [6.495, -11.248, 5.672], [2.78, -4.812, 5.672], [10.211, -17.684, 5.672], [4.559, -12.871, 5.5], [0.844, -6.435, 5.5], [8.275, -6.435, 5.5], [1.438, -10.383, 5.5], [8.869, -10.383, 5.5], [5.153, -3.947, 5.5], [5.153, -8.924, 5.503], [1.437, -2.487, 5.503], [8.869, -15.36, 5.503], [3.716, -10.727, 6.614], [0.0, -4.291, 6.614], [7.432, -17.163, 6.614], [0.002, -8.58, 6.614], [7.434, -8.58, 6.614], [3.718, -15.016, 6.614], [5.597, -12.871, 8.087], [1.881, -6.435, 8.087], [9.313, -6.435, 8.087], [0.918, -11.282, 8.088], [8.35, -11.282, 8.088], [4.634, -4.845, 8.088], [4.635, -8.026, 8.089], [0.919, -1.59, 8.089], [8.351, -14.462, 8.089], [2.946, -12.872, 8.052], [10.378, -12.872, 8.052], [6.662, -6.436, 8.052], [2.244, -8.986, 8.053], [9.676, -8.986, 8.053], [5.96, -15.422, 8.053], [5.96, -10.321, 8.052], [2.244, -3.885, 8.052], [9.676, -16.757, 8.052], [0.0, -8.581, 9.327], [7.432, -8.581, 9.327], [3.716, -2.145, 9.327], [3.716, -10.727, 9.327], [0.0, -4.291, 9.327], [7.432, -4.291, 9.327], [1.851, -12.87, 10.586], [9.286, -12.865, 10.604], [5.57, -6.432, 10.612], [2.798, -8.03, 10.603], [10.234, -8.019, 10.543], [6.514, -14.478, 10.591], [6.521, -11.265, 10.618], [2.808, -4.848, 10.588], [10.223, -17.704, 10.559], [4.508, -12.864, 10.63], [0.803, -6.435, 10.584], [8.2, -6.433, 10.549], [1.472, -10.322, 10.657], [8.908, -10.314, 10.651], [5.188, -3.906, 10.582], [5.18, -8.96, 10.601], [1.479, -2.55, 10.636], [8.907, -15.416, 10.572], [3.768, -10.714, 11.94], [11.148, -10.782, 11.941], [7.419, -4.272, 11.912], [-0.018, -8.523, 11.936], [7.405, -8.582, 11.942], [3.782, -15.016, 11.906], [5.591, -12.86, 13.098], [1.865, -6.428, 13.082], [9.31, -6.422, 12.865], [0.9, -11.323, 13.082], [8.377, -11.237, 13.098], [4.672, -4.805, 13.059], [4.65, -8.037, 13.098], [0.934, -1.568, 13.066], [8.39, -14.476, 12.93], [2.932, -12.882, 13.123], [10.366, -12.858, 13.358], [6.678, -6.416, 13.156], [2.216, -9.005, 13.099], [9.711, -8.952, 13.02], [6.015, -15.394, 13.283], [5.989, -10.32, 13.347], [2.261, -3.868, 13.05], [9.698, -16.78, 13.078], [11.09, -15.223, 14.557], [7.712, -8.396, 14.564], [3.649, -2.133, 14.455], [3.548, -10.796, 14.517], [0.1, -3.969, 14.526], [7.638, -4.318, 14.53], [14.103, -24.187, 15.664], [16.825, -28.99, 16.194], [15.776, -19.331, 16.372], [20.071, -29.721, 16.311], [16.915, -22.39, 16.471], [18.971, -19.82, 15.528], [11.24, -25.69, 16.292], [17.172, -25.698, 15.973], [20.582, -22.911, 16.74], [13.953, -14.539, 15.786], [21.344, -26.217, 15.527], [12.456, -17.486, 16.286], [12.737, -21.232, 16.375], [12.68, -25.371, 19.219], [13.428, -15.965, 19.237], [14.339, -19.43, 19.26], [16.904, -16.883, 19.362], [15.206, -22.968, 19.261], [17.777, -20.382, 19.181], [20.264, -30.772, 19.253], [15.984, -26.358, 18.998], [18.616, -23.969, 19.288], [21.176, -21.31, 19.356], [19.502, -27.335, 18.836], [10.875, -18.54, 19.069], [11.706, -21.956, 19.238], [10.621, -12.988, 22.001], [11.479, -16.453, 22.001], [12.336, -19.919, 22.001], [14.909, -17.443, 22.001], [13.194, -23.384, 22.001], [15.766, -20.909, 22.001], [18.339, -18.434, 22.001], [14.051, -26.85, 22.001], [16.624, -24.374, 22.001], [19.196, -21.899, 22.001], [17.481, -27.84, 22.001], [20.054, -25.365, 22.001], [20.912, -28.83, 22.001], [14.623, -24.87, 24.862], [15.481, -28.335, 24.862], [16.338, -18.929, 24.862], [18.911, -29.325, 24.862], [17.196, -22.394, 24.862], [19.768, -19.919, 24.862], [11.193, -23.88, 24.862], [18.053, -25.86, 24.862], [20.626, -23.384, 24.862], [12.05, -14.473, 24.862], [21.483, -26.85, 24.862], [12.908, -17.938, 24.862], [13.766, -21.404, 24.862]]}, "work_of_adhesion_is_capped": "The calculated work to part is larger than the metal's own work of cohesion, so the work of adhesion is the latter. The work to part is the interface's, and a margin of under about 0.1 J/m² doesn't settle which would break first.", "notes_on_the_results": {"warnings": ["The first layer's atoms have moved sideways against one another by 1.1 Å in rms, so that layer has turned or rearranged under the rest of the film, and the results are for that structure. In PET-MAD this placing takes 1.62 J/m² to part, against a median of 1.62 for all 16."]}, "run_times": ["search of a film's placings with PET-MAD (148 atoms): 131 s on 16 vCPUs (AMD EPYC).", "r²SCAN+rVV10 relaxation of a slab (148 atoms): 292 s on 60 vCPUs (Intel Xeon).", "r²SCAN+rVV10 relaxation of a slab, 5 runs (52 to 96 atoms): 45 to 1,464 s each on 16 vCPUs (AMD EPYC, Intel Xeon)."]}